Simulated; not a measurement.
{"series": "Competing phases: rutile TiO₂ with n times 1 Ca for Ti and 2 Ta for Ti, in the lowest arrangement found, stress-free", "what_changes": "the share", "about": "These values are gathered from the members' own records, and the series may have further members that aren't given here. A pair of members is compared in the methods that have both. The methods disagree on it if two put it in opposite orders, each by more than any stated margin, and it's otherwise too close to tell if one is within that margin. Signs are counted likewise. A percentage is null where the mean size is within the margin. Agreement between methods doesn't show that they're right.", "quantities": [{"quantity": "the anatase phase's energy over the rutile one's, in meV per formula unit", "methods_and_checks": [{"for": ["n = 0"], "about": "DFT in VASP at 0 K, in small ordered cells, from structures that the learned potential PET-MAD proposed. Each functional has its own relaxations, but for HSE06, which is on the r²SCAN+rVV10 structures. Of the checks against measurements that bear on such cells, r²SCAN+rVV10 passed none and missed 1, as the members' records say. Every method here puts undoped anatase, brookite and α-PbO₂-type TiO₂ below rutile, though all three are measured to lie above it."}, {"for": ["n = 1 in 16 formula units, Ti₁₃CaTa₂O₃₂", "n = 1 in 8 formula units, Ti₅CaTa₂O₁₆"], "about": "DFT in VASP at 0 K, in small ordered cells, from structures that the learned potential PET-MAD proposed. Each functional has its own relaxations, but for HSE06, which is on the r²SCAN+rVV10 structures. Of the checks against measurements that bear on such cells, r²SCAN+rVV10 passed none and missed 1, as the members' records say. A doped cell is one arrangement in one shape of cell, either of which can decide the sign of a change. Every method here puts undoped anatase, brookite and α-PbO₂-type TiO₂ below rutile, though all three are measured to lie above it."}], "members": [{"member": "n = 0", "r²SCAN+rVV10": -4.3, "PBEsol": -62.8, "LDA": -34.6, "HSE06": -91.3}, {"member": "n = 1 in 16 formula units, Ti₁₃CaTa₂O₃₂", "note": "As the cell repeats, its added Ca and Ta atoms form endless rows of sites under 4.7 Å apart. ", "r²SCAN+rVV10": 17.6, "PBEsol": -42.9, "LDA": -13.5, "HSE06": -73.7}, {"member": "n = 1 in 8 formula units, Ti₅CaTa₂O₁₆", "note": "As the cell repeats, its added Ta and Ca atoms form an endless network of sites under 4.7 Å apart.", "r²SCAN+rVV10": -4.7, "PBEsol": -61.3, "LDA": -27.5, "HSE06": -99.6}], "agreement": {"margin": 1.5, "all methods": {"on_each_member's_sign": {"agree": 2, "disagree": 1}, "on_each_pair's_order": {"agree": 2, "disagree": 1}}, "PBEsol against r²SCAN+rVV10": {"on_each_member's_sign": {"agree": 2, "disagree": 1}, "on_each_pair's_order": {"agree": 2, "disagree": 0, "too_close_to_tell": 1}, "mean_difference": -58.5, "mean_absolute_difference_as_percent_of_the_mean_size": 660.2, "mean_absolute_difference_in_changes_between_members_as_percent_of_their_mean_size": 17.5}, "LDA against r²SCAN+rVV10": {"on_each_member's_sign": {"agree": 2, "disagree": 1}, "on_each_pair's_order": {"agree": 2, "disagree": 0, "too_close_to_tell": 1}, "mean_difference": -28.1, "mean_absolute_difference_as_percent_of_the_mean_size": 316.5, "mean_absolute_difference_in_changes_between_members_as_percent_of_their_mean_size": 37.2}, "HSE06 against r²SCAN+rVV10": {"on_each_member's_sign": {"agree": 2, "disagree": 1}, "on_each_pair's_order": {"agree": 2, "disagree": 0, "too_close_to_tell": 1}, "mean_difference": -91.1, "mean_absolute_difference_as_percent_of_the_mean_size": 1027.1, "mean_absolute_difference_in_changes_between_members_as_percent_of_their_mean_size": 35.4}}}, {"quantity": "the α-PbO₂-type phase's energy over the rutile one's, in meV per formula unit", "methods_and_checks": [{"for": ["n = 0"], "about": "DFT in VASP at 0 K, in small ordered cells, from structures that the learned potential PET-MAD proposed. Each functional has its own relaxations, but for HSE06, which is on the r²SCAN+rVV10 structures. Of the checks against measurements that bear on such cells, r²SCAN+rVV10 passed none and missed 1, as the members' records say. Every method here puts undoped anatase, brookite and α-PbO₂-type TiO₂ below rutile, though all three are measured to lie above it."}, {"for": ["n = 1 in 16 formula units, Ti₁₃CaTa₂O₃₂", "n = 1 in 8 formula units, Ti₅CaTa₂O₁₆"], "about": "DFT in VASP at 0 K, in small ordered cells, from structures that the learned potential PET-MAD proposed. Each functional has its own relaxations, but for HSE06, which is on the r²SCAN+rVV10 structures. Of the checks against measurements that bear on such cells, r²SCAN+rVV10 passed none and missed 1, as the members' records say. A doped cell is one arrangement in one shape of cell, either of which can decide the sign of a change. Every method here puts undoped anatase, brookite and α-PbO₂-type TiO₂ below rutile, though all three are measured to lie above it."}], "members": [{"member": "n = 0", "r²SCAN+rVV10": -26.6, "PBEsol": -22.4, "LDA": -28.5, "HSE06": -6.2}, {"member": "n = 1 in 16 formula units, Ti₁₃CaTa₂O₃₂", "note": "As the cell repeats, its added Ca and Ta atoms form endless rows of sites under 4.7 Å apart. ", "r²SCAN+rVV10": -42.4, "PBEsol": -35.3, "LDA": -43.2, "HSE06": -26.5}, {"member": "n = 1 in 8 formula units, Ti₅CaTa₂O₁₆", "note": "As the cell repeats, its added Ta and Ca atoms form an endless network of sites under 4.7 Å apart. The α-PbO₂-type cell is partly rebuilt, since its framework has 4 bonds that the ideal phase lacks. HSE06's energy for the α-PbO₂-type cell isn't for the form that r²SCAN+rVV10 kept, but for another of that functional's relaxed forms, which HSE06 puts 9 meV per formula unit lower.", "r²SCAN+rVV10": -65.3, "PBEsol": -50.0, "LDA": -85.6, "HSE06": -30.8}], "agreement": {"margin": 1.5, "all methods": {"on_each_member's_sign": {"agree": 3, "disagree": 0}, "on_each_pair's_order": {"agree": 3, "disagree": 0}}, "PBEsol against r²SCAN+rVV10": {"on_each_member's_sign": {"agree": 3, "disagree": 0}, "on_each_pair's_order": {"agree": 3, "disagree": 0}, "mean_difference": 8.87, "mean_absolute_difference_as_percent_of_the_mean_size": 19.8, "mean_absolute_difference_in_changes_between_members_as_percent_of_their_mean_size": 28.7}, "LDA against r²SCAN+rVV10": {"on_each_member's_sign": {"agree": 3, "disagree": 0}, "on_each_pair's_order": {"agree": 3, "disagree": 0}, "mean_difference": -7.67, "mean_absolute_difference_as_percent_of_the_mean_size": 17.1, "mean_absolute_difference_in_changes_between_members_as_percent_of_their_mean_size": 50.4}, "HSE06 against r²SCAN+rVV10": {"on_each_member's_sign": {"agree": 3, "disagree": 0}, "on_each_pair's_order": {"agree": 3, "disagree": 0}, "mean_difference": 23.6, "mean_absolute_difference_as_percent_of_the_mean_size": 52.7, "mean_absolute_difference_in_changes_between_members_as_percent_of_their_mean_size": 48.1}}}]}